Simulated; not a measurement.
{"formula": "SbAsO3", "space_group": "P2_1/c", "property": "point defect", "of": {"defect": "Cl on O's site", "site": ["O", "4e", 0.0162, 0.5935, 0.6658]}, "method": {"name": "HSE06 supercell at one k-point, with the atoms held where r²SCAN+rVV10 left them after a search in PBEsol, and corrected for its size", "program": "VASP 6.6.1, with our DFT code for the band gap and the permittivities, and pydefect 0.10.1 for the correction", "known_error": "Twenty donors' levels were 0.13 eV from measured ones on average, but the eight deeper than 0.1 eV were 0.3 off and the worst 1.2."}, "notes": ["Charges from +1 to −3 were calculated, in a supercell of 80 atoms whose images lie 10.2 Å apart. There, at one mean-value k-point, away from Γ, VASP relaxed 23 defect structures with PBEsol, and then, with r²SCAN+rVV10, the best at each charge that the defect held. A relaxation stops, often at its first step in the second functional, once it is predicted to gain under 4 meV more in the first or 8 meV in the second, and that gain is counted. One that runs out of steps may have up to 50 meV left. The size correction (after Kumagai and Oba) uses a static permittivity of 7.3 to 11.3 by axis. Of three sites it is on the one that is lowest at a charge of +1, by 0.13 and 0.19 eV in PBEsol. Its other charges were started only there, and on another site its levels may differ.", "The study in r²SCAN has these doubts. A charge more negative than −1 would be unusual for this defect, and isn't counted. Its last electrons may be trapped on the host's atoms beside it. Whether a charge more negative than −1 is stable isn't known, since that turns on an energy that this method can't give. The hybrid ran only on its structures, so a level beside a charge of −3 isn't settled here either.", "Only the nearest neighbours are listed, so longer bonds may be left out.", "The remaining notes are on the crystal's structure and ground state.", "The gap in r²SCAN+rVV10 is typically 20 to 30% too narrow, by our tests."], "caution": "Some of these results are doubtful; see the notes after them.", "values": {"host_band_gap_eV": 4.5, "stable_charges": [1, -1], "further_charges_may_be_stable": true, "transition_levels": [{"charges": "+1/-1", "above_valence_band_eV": 3.05, "below_conduction_band_eV": 1.45}]}, "structure": {"cell": {"a": 4.553, "b": 13, "c": 6.735, "beta": 127.26}, "sites": [["Sb", "4e", 0.1846, 0.1444, 0.1772], ["As", "4e", 0.2801, 0.094, 0.7442], ["O", "4e", 0.0162, 0.5935, 0.6658], ["O", "4e", 0.1369, 0.2102, 0.5687], ["O", "4e", 0.3452, 0.6396, 0.4526]], "relaxed_in": "r²SCAN+rVV10", "starting_structure": "a measured one from the Crystallography Open Database"}, "ground_state": {"method": "r²SCAN+rVV10", "program": "our DFT code", "energy_above_hull_meV_per_atom": 0, "magnetic_order": "none"}, "notes_on_the_results": {"notes": ["VASP then ran HSE06 on five of the defect's structures and on the perfect cell, with the atoms held. Those are the states that were stable in r²SCAN or might become so, and the hybrid hasn't tested any other charge. The valence-band top is the perfect cell's highest level, moved by r²SCAN's step from its k-point to the true top, and the gap of 4.5 eV is HSE06's by our DFT code. These values leave out spin–orbit coupling, which narrows the ground state's gap by 0.03 eV.", "As the Fermi level rises through the gap, the defect's charge seems to go from +1 to −1, then −3. (+1/−1) lies 3.05 eV above the valence-band top and 1.45 eV below the conduction-band bottom. It takes more than one electron at once (negative U), and there the charge 0 lies 0.37 eV higher. (−1/−3) isn't settled, and came out 3.61 eV above the valence-band top and 0.89 eV below the conduction-band bottom. It takes more than one electron at once (negative U), and there the charge −2 lies 0.48 eV higher.", "Counting from the valence-band top, the study from r²SCAN+rVV10's energies, in the same gap, has (+1/−1) at 3.02 eV; (−1/−3) at 3.49 eV. Not all of that study's levels are settled.", "At a charge of +1, it has 2 As at 2.49 to 2.93 Å, 2 Sb at 2.66 to 3.17 Å and 3 O at 2.92 to 3.01 Å, where O had 2 As at 1.78 to 2.88 Å, 2 Sb at 2.01 to 3.18 Å and 3 O at 2.54 to 2.74 Å, and lies 0.4 Å off the site. At a charge of −1, it has 2 Sb at 2.70 to 3.07 Å, 3 As at 2.73 to 3.09 Å and 2 O at 3.07 to 3.13 Å, where O had 2 As at 1.78 to 2.88 Å, 1 Sb at 2.01 Å and 1 O at 2.70 Å (of which 1 Sb is now 3.37 Å away), and lies 1.7 Å off the site. At a charge of −3, it has 2 Sb at 2.65 to 3.22 Å, 3 As at 2.66 to 3.14 Å and 3 O at 3.13 to 3.22 Å, where O had 2 As at 1.78 to 2.88 Å, 1 Sb at 2.01 Å and 2 O at 2.70 to 3.24 Å (of which 1 Sb is now 3.45 Å away), and lies 1.8 Å off the site, and one As atom has moved 0.8 Å off its site.", "At a charge of −3 at least one starting structure didn't settle, or rearranged the whole cell, and is left out.", "HSE06 often makes so wide a gap too narrow, by a few tenths of an eV or, in the widest, by over 2 eV, so levels may lie further from one edge or both than is given, and one just inside the true gap may be missed."]}, "run_times": {"this_property": ["Our DFT code, r²SCAN single point (20 atoms, 30 k-points): 13 s on 4 vCPUs (AMD EPYC).", "Our DFT code, r²SCAN single point (20 atoms, 112 k-points): 9 s on 16 vCPUs (AMD EPYC).", "Our DFT code, r²SCAN single point with band energies, 2 runs (20 atoms, 30 k-points): 9 s (bands at 48 k-points) and 10 s (bands at 83 k-points) on 16 vCPUs (AMD EPYC).", "Our DFT code, r²SCAN single point with band energies, 2 runs (20 atoms): 17 s (30 k-points, bands at 20 k-points) and 18 s (72 k-points, bands at 4 k-points) on 4 vCPUs (AMD EPYC).", "Our DFT code, HSE06 single point with band energies (20 atoms, 16 k-points, bands at 3 k-points): 73 s on 16 vCPUs (AMD EPYC).", "Our DFT code, r²SCAN DFPT Γ-point phonons, permittivity and Born charges with their ground state (20 atoms, 30 k-points, further k-points of its own for the field's response): 62 s on 16 vCPUs (AMD EPYC).", "pydefect, finite-size charge corrections, 28 runs: 2 to 3 s each on 4 vCPUs, summing to 62 s.", "Its runs, timed or not, include those on the perfect crystal, and the semilocal search for the defect's structures."]}}